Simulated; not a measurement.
{"formula": "MnGe2F6", "space_group": "P2_1/c", "property": "surface energy and band edges", "of": {"face": "(1 0 -1)", "termination": "F, with F at 0.12 Å and F at 0.50 Å beneath it as cut"}, "method": {"name": "r²SCAN+U (U = 1.7 eV on Mn) on a slab, with HSE06 for the band edges that are marked so", "program": "dft", "known_error": "Magnets with a gap are untested, and on ten faces of other crystals ionisation energies were on average 0.8 eV too low in r²SCAN and 0.4 eV off in HSE06, and up to 1.7 and 1.1 too low. No slab in those tests had a U."}, "notes": ["The slab was started in the crystal's magnetic order, and no other was tried at the face.", "The moments are sizes, for each element's outermost atoms, however deep those lie. Each is within a sphere whose radius is about 0.4 of its atom's shortest bond, so a change in that bond at the face changes the value by that alone.", "The cut breaks 3.4 Ge–F (1.87 Å) and 3.4 Mn–F (2.12 Å) bonds per nm², for the two new faces together.", "With a U, the d or f electrons at a face may have several states, and no other was sought.", "The slab is bare and stoichiometric. A learned potential (PET-OMat) chose its cut and starting positions, from which r²SCAN+U relaxed it, with its middle held. A reconstruction may have been missed.", "The remaining notes are on the crystal's structure and ground state.", "In our tests on five chlorides and bromides, the gap in r²SCAN with a U was up to 1.5 eV too narrow. We have tested no fluoride, whose gap may be several eV too narrow.", "r²SCAN+U can choose the wrong magnetic order, or give one to a crystal that really has none."], "caution": "Some of these results are doubtful; see the notes after them.", "values": {"surface_energy_J_per_m2": 0.35, "ionisation_energy_eV": 6.5, "electron_affinity_eV": 2.15, "ionisation_energy_hse06_eV": 6.98, "electron_affinity_hse06_eV": 1.78, "gap_at_face_eV": 4.35, "tensile_surface_stress_averaged_over_directions_N_per_m": 0.6, "outer_atoms_move_out_from_slab_middle_A": {"F": -0.45}, "moment_within_spheres_of_topmost_atoms_μB": {"Mn": 4.18}, "their_moment_within_spheres_in_the_crystal_μB": {"Mn": 4.28}}, "structure": {"cell": {"a": 5.07, "b": 5.927, "c": 10.871, "beta": 114.17}, "sites": [["Mn", "2a", 0, 0, 0], ["Ge", "4e", 0.3469, 0.1218, 0.3456], ["F", "4e", 0.2415, 0.2132, 0.1667], ["F", "4e", 0.2378, 0.096, 0.887], ["F", "4e", 0.2825, 0.7626, 0.6087]], "relaxed_in": "r²SCAN+U (U = 1.7 eV on Mn)", "starting_structure": "a guess, made by putting other elements into another crystal's structure, and relaxing or resizing it with learned potentials", "slab": {"atoms": 72, "thickness_A": 20.2, "surface_cell": {"a": 5.93, "b": 9.94, "gamma": 90.0}}}, "ground_state": {"method": "r²SCAN+U", "program": "dft", "energy_above_hull_meV_per_atom": 44, "magnetic_order": "antiferromagnetic"}, "notes_on_the_results": {"notes": ["Relaxing forms new Ge–F bonds of 1.88 Å in place of severed ones.", "It moves F atoms by up to 2.0 Å, so the values are of a face that has rearranged, and may no longer end as it was cut.", "The remaining notes are on the crystal's structure and ground state.", "The crystal's relaxation moved far from the starting structure."]}, "run_times": {"this_property": ["The learned potential PET-OMat, first guess at the structure, which DFT may not use (18 atoms): 13 s on 4 vCPUs (AMD EPYC).", "The learned potential PET-OMat, screening and relaxations of candidate slabs, 4 runs: from 2.3 min (at most 96 atoms, 1 face) to 9.5 min (at most 96 atoms, 14 faces) on 16 vCPUs (AMD EPYC), summing to 19 min.", "r²SCAN+U relaxation in a fixed cell, 6 runs (spin-polarised, cell with vacuum): from 59 s (54 atoms, 6 k-points, 7 steps) to 1.9 min (54 atoms, 8 k-points, 9 steps) on 16 vCPUs (AMD EPYC), summing to 8.5 min.", "r²SCAN+U single point, 12 runs (spin-polarised): from 6 s (18 atoms, 40 k-points) to 61 s (72 atoms, 12 k-points, cell with vacuum) on 16 vCPUs (AMD EPYC), summing to 7.1 min.", "r²SCAN+U single point with band energies, 3 runs (bands at 22 k-points, spin-polarised, cell with vacuum): from 2.1 min (54 atoms, 12 k-points) to 3.4 min (72 atoms, 12 k-points) on 16 vCPUs (AMD EPYC), summing to 7.9 min.", "r²SCAN+U single point with band energies, 2 runs (18 atoms, bands at 1 k-point, spin-polarised): 15 s (16 k-points) and 22 s (24 k-points) on 4 vCPUs (AMD EPYC).", "HSE06 single point with band energies (18 atoms, 16 k-points, bands at 5 k-points, spin-polarised): 34 s on 16 vCPUs (AMD EPYC).", "HSE06 single point, 3 runs (6 k-points, spin-polarised, cell with vacuum): from 3.3 min (36 atoms) to 4.7 min (54 atoms) on 16 vCPUs (AMD EPYC), summing to 12 min.", "Together these used 15 vCPU-hours.", "These runs were for 3 cuts of its faces together."]}}